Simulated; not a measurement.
{"formula": "HgGa2S4", "space_group": "I-4", "property": "the gap's shift by zero-point motion and by warming, and its slope", "method": {"name": "the gap with temperature, starting from the crystal as relaxed in r²SCAN", "program": "VASP 6.6.1; our DFT code; the learned potential PET-OMAD; the learned potential PET-MAD", "settings": {"functional": "r2SCAN"}, "run_in": "r²SCAN", "by_quantity": ["band gap: r²SCAN's gap plus its shift to 300 K, by r²SCAN's harmonic phonons, and in part a learned potential's expansion of a structure that it relaxed and DFT didn't", "slope of the gap with temperature, zero-point shift of the gap: r²SCAN's harmonic phonons, and in part a learned potential's expansion of a structure that it relaxed and DFT didn't"], "in_general": "Second-order perturbation theory (Allen, Heine and Cardona, non-adiabatic) shifts the ground state's band edges by PBEsol's or r²SCAN's harmonic phonons, corrected for long polar waves. Thermal expansion comes from a learned potential, which relaxes the crystal itself, and its effect from the ground state's method. Anharmonicity, spin–orbit coupling and excitons are omitted. PBE's zero-point shifts mostly lie within 25% of measured ones (Miglio and others, 2020), and slopes are usually too gentle. A run that names no functional takes r²SCAN where the tool allows that for the crystal, and otherwise PBEsol. In our tests on 15 crystals, r²SCAN's zero-point shifts were 40% over measured ones at the median. PBEsol's shifts are ABINIT's or Quantum ESPRESSO 7.5's, with our own pseudopotentials. r²SCAN's are VASP's, from displaced supercells. Our scripts join the sums and work out α, the expansion, supercells' force constants and, outside ABINIT, the longest waves."}, "values": {"zero-point_shift_of_the_gap_with_r²SCAN's_phonons_in_meV": -128, "shift_of_the_gap_at_300_K_from_the_static_crystal's_with_r²SCAN's_phonons_in_meV": -264, "change_of_the_gap_with_temperature_near_300_K_with_r²SCAN's_phonons_in_meV/K": -0.656, "change_of_the_gap_with_temperature_near_300_K_at_a_fixed_lattice_with_r²SCAN's_phonons_in_meV/K": -0.591, "zero-point_shift_of_the_gap_at_a_fixed_lattice_with_r²SCAN's_phonons_in_meV": -116, "shift_of_the_gap_at_300_K_at_a_fixed_lattice_with_r²SCAN's_phonons_in_meV": -242, "band_gap_at_300_K_with_r²SCAN's_phonons_in_eV": 1.79, "Fröhlich_coupling_α_of_the_more_strongly_coupled_carrier_with_r²SCAN's_phonons": 1.7}, "structure": {"cell": {"a": 5.588, "c": 10.26}, "sites": [["Hg", "2a", 0, 0, 0], ["Ga", "2b", 0, 0, 0.5], ["Ga", "2c", 0, 0.5, 0.25], ["S", "8g", 0.2306, 0.2269, 0.6365]], "relaxed_in": "r²SCAN", "starting_structure": "a measured one from the Crystallography Open Database"}, "notes_on_the_results": {"notes": ["The gap with temperature, by the non-adiabatic theory of Allen, Heine and Cardona in VASP, with r²SCAN's electrons and harmonic phonons in the ground state's own cell. Between the ground state's band edges this calculation has a gap of 2.05 eV.", "At a fixed lattice, zero-point motion moves the valence edge (at Γ) by +69 meV and the conduction edge (at Γ) by −47, and so the gap by −116. At 300 K these are +143, −98 and −242 meV.", "For comparison, the long-range field of polar phonons alone would bind a hole by 45 meV (α = 1.7, with ⟨√m⟩² = 0.84 electron masses), and an electron by 23 meV (α = 0.84, with ⟨√m⟩² = 0.21 electron masses). That is Fröhlich's αħω, with ε∞ = 6.1, ε₀ = 11.2 and a mean polar phonon of 27 meV. The Born charges and ε∞ are by perturbation theory in our DFT code, with r²SCAN.", "The phonons' mean energy is 26 meV. The atoms' root mean square displacements along one axis at 0 and 300 K are, in pm: S 5.2 and 10.7; Ga 4.5 and 10.4; Hg 4.3 and 14.1.", "The thermal expansion is by the quasi-harmonic approximation to first order, in the learned potential PET-OMAD, on a structure that the potential relaxed and DFT didn't. Put on the ground state's own cell, it changes the volume by +0.51% at 0 K and +1.07% at 300 K, by which temperature it has changed a by +0.16% and c by +0.74%. In r²SCAN that moves the gap by −11 and −23 meV, with a slope of −0.064 meV/K near 300 K. A second learned potential, PET-MAD, gives its own expansion, likewise of a structure that it relaxed, by which the gap in r²SCAN moves by −12 and −22 meV, with a slope of −0.059 meV/K. Such potentials' expansions are typically 10 to 20% off measurement, and they often err on which axis expands more.", "In all, the gap lies −128 meV from the static crystal's at 0 K, and −264 meV at 300 K. Near 300 K it changes by −0.656 meV/K: −0.591 by vibrations and −0.064 by expansion. With r²SCAN's static gap of 2.05 eV, that leaves 1.79 eV at 300 K.", "The phonons were calculated in one supercell, of 56 atoms and with one wave vector for its electrons, and interpolated to a mesh of 18×18×18, with a correction for longer polar waves. Halving that mesh moves the shifts at 0 and 300 K by 14 and 1 meV, and the slope by 0.06 meV/K. The sum's broadening, of 20 meV, makes the polar phonons' part of the slope a tenth or two too steep. The interpolation has the atoms' dipoles but not their quadrupoles, which overstates the piezoelectric coupling to sound, and can steepen the gap's fall by a few hundredths of a meV/K. Spin–orbit coupling is left out, which with Hg can change an edge and its shift."], "on_the_method": {"caveats": ["A second learned potential, PET-MAD, gives its own expansion, likewise of a structure that it relaxed, by which the gap in r²SCAN moves by −12 and −22 meV, with a slope of −0.059 meV/K. Such potentials' expansions are typically 10 to 20% off measurement, and they often err on which axis expands more."]}}, "run_times": {"this_calculation": ["Our DFT code, r²SCAN single point, 8 runs (7 atoms): from 5 s (5×5×5 k-mesh) to 14 s (245 k-points) on 4 vCPUs (AMD EPYC), summing to 78 s.", "Our DFT code, r²SCAN DFPT permittivity and Born charges with their ground state (7 atoms, 5×5×5 k-mesh, 5×5×5 k-mesh for the density and further k-points of its own for the field's response): 23 s on 16 vCPUs (AMD EPYC).", "The learned potential PET-OMAD, relaxation, and quasi-harmonic phonons in supercells (7-atom unit cell): 73 s on 4 vCPUs (Intel Xeon).", "Our DFT code, r²SCAN single point with band energies, 7 runs (7 atoms, 4×4×4 k-mesh): from 6 s (bands at 24 k-points) to 9 s (bands at 44 k-points) on 4 vCPUs (AMD EPYC), summing to 51 s.", "The learned potential PET-MAD, relaxation, and quasi-harmonic phonons in supercells (7-atom unit cell): 83 s on 4 vCPUs (Intel Xeon)."]}}